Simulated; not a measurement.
{"material": "Al₀.₈₇₅Ga₀.₁₂₅N/Al₀.₃₁₂₅Ga₀.₆₈₇₅N on AlN(0001)", "family": "junctions of wurtzite nitrides and oxides", "design": {"substrate": "AlN", "face": "0001", "first": "Al0.875Ga0.125N", "second": "Al0.3125Ga0.6875N"}, "junction": "Al₀.₈₇₅Ga₀.₁₂₅N/Al₀.₃₁₂₅Ga₀.₆₈₇₅N on AlN(0001)", "substrate": "AlN", "face": "0001", "method": "VASP. Each layer is strained to the substrate's lattice and relaxed in r²SCAN+rVV10. Its band edges are HSE06's, plus the shift that spin–orbit coupling gives the valence edge in r²SCAN. A superlattice of the two, relaxed in r²SCAN, lines them up. An alloy's conduction edge is the centre of its lowest unfolded valley.", "check_against_measurements": {"summary": "Against ten measured wurtzite junctions, all with GaN or ZnO as one side, changes in the barrier for holes were worse than predicting none. That comes from ScAlN on GaN, which missed a second-hand value (Jin et al., 2020, as quoted by Lonergan et al., 2026) by 0.79 eV. Our DFT code gives the same barrier within 0.01, and the cause is unchecked. Scandium was left out of these rules after that was seen. The other nine missed by 0.07 on average, where their measured barriers average only 0.11 and none is over 0.25, so they miss the bar too. Of four barriers for electrons, two came out at about half the measured value, and one at over twice it. Larger barriers are unchecked, and the gaps weren't scored.", "properties": {"barrier for electrons": {"bar": "missed, with only four measured junctions against the six needed, which were 0.18 eV off on barriers that average 0.33", "least_change_taken_as_resolved": "0.35 eV"}, "barrier for holes": {"bar": "missed, with an error in a change of 0.25 eV, or 0.09 without one junction with scandium, where predicting no change has 0.17 and the bar is half of that", "least_change_taken_as_resolved": "0.35 eV"}}, "failed": {"barrier for holes, counting one junction with scandium, which was then left out of the family": "an error in a change of 0.25 eV, against a bar of 0.09 and 0.17 for predicting no change"}}, "limits": "The atoms are at rest and the interfaces abrupt. Each layer is taken as coherent and uniform, whether or not it could be grown so. This method's gaps are mostly too small, by up to about 0.3 eV in cubic III–V compounds, 0.5 in cubic II–VI ones and 0.9 in ZnO, so it can close a narrow gap that is really open. On this polar face the layers' polarisation gives them fields. The barriers are the steps at the interfaces, without those. An alloy's small cell can split its top valence bands without any strain, which lifts its valence edge. The small cell also mixes the valleys, so the conduction edge can lie 0.3 eV above the cell's lowest level, and is then uncertain by about 0.1. The line-up is the mean over two cuts of the alloy's cell, of which the first is shown.", "definition": "A barrier is the step in energy that a carrier meets in passing from the first layer into the second, as the mean of the superlattice's two interfaces. For electrons it is the second layer's conduction edge less the first's, and for holes the first layer's valence edge less the second's.", "barriers_eV": {"HSE06": {"electrons": -0.787, "holes": -0.574}, "HSE06 with spin–orbit coupling": {"electrons": -0.787, "holes": -0.574}}, "alignment_as_calculated": "of type I, with both carriers in the second layer", "fields_along_0001_in_the_superlattices_layers_MV_per_cm": [3.2, -3.3], "first_layer": {"material": "Al0.875Ga0.125N", "cell": "one special quasirandom structure of 32 atoms", "unstrained_a_by_Vegards_law_A": 3.112, "mean_strain_in_plane_percent": -0.32, "strain_along_growth_axis_percent": 0.25, "mean_tensile_stress_in_plane_GPa": -1.5, "mean_bond_lengths_A": {"Al–N": 1.886, "Ga–N": 1.937}, "band_gap_eV": {"HSE06": 5.328, "HSE06 with spin–orbit coupling": 5.327}, "HSE06_valleys_above_conduction_edge_eV": {"Γ": [0.0], "U": [0.86, 0.86, 0.86], "K": [1.01], "M": [1.7, 1.74, 1.7]}, "r2SCAN_splitting_of_top_two_valence_bands_by_strain_and_the_cells_low_symmetry_eV": 0.08, "structure_before_relaxing": {"cell_A": [[6.204, 0.0, 0.0], [-3.102, 5.373, 0.0], [0.0, 0.0, 10.011]], "symbols": ["Al", "N", "Al", "N", "Al", "N", "Al", "N", "Al", "N", "Al", "N", "Al", "N", "Al", "N", "Al", "N", "Al", "N", "Al", "N", "Ga", "N", "Al", "N", "Al", "N", "Ga", "N", "Al", "N"], "positions_A": [[-0.0, 1.791, 1.251], [-0.0, 1.791, 3.129], [1.551, 0.895, 3.754], [1.551, 0.895, 0.626], [-0.0, 1.791, 6.257], [-0.0, 1.791, 8.134], [1.551, 0.895, 8.76], [1.551, 0.895, 5.631], [-1.551, 4.477, 1.251], [-1.551, 4.477, 3.129], [-0.0, 3.582, 3.754], [-0.0, 3.582, 0.626], [-1.551, 4.477, 6.257], [-1.551, 4.477, 8.134], [-0.0, 3.582, 8.76], [-0.0, 3.582, 5.631], [3.102, 1.791, 1.251], [3.102, 1.791, 3.129], [4.653, 0.895, 3.754], [4.653, 0.895, 0.626], [3.102, 1.791, 6.257], [3.102, 1.791, 8.134], [4.653, 0.895, 8.76], [4.653, 0.895, 5.631], [1.551, 4.477, 1.251], [1.551, 4.477, 3.129], [3.102, 3.582, 3.754], [3.102, 3.582, 0.626], [1.551, 4.477, 6.257], [1.551, 4.477, 8.134], [3.102, 3.582, 8.76], [3.102, 3.582, 5.631]]}, "structure_after_relaxing": {"cell_A": [[6.204, 0.0, 0.0], [-3.102, 5.373, 0.0], [0.0, 0.0, 10.017]], "symbols": ["Al", "N", "Al", "N", "Al", "N", "Al", "N", "Al", "N", "Al", "N", "Al", "N", "Al", "N", "Al", "N", "Al", "N", "Al", "N", "Ga", "N", "Al", "N", "Al", "N", "Ga", "N", "Al", "N"], "positions_A": [[0.008, 1.793, 1.251], [0.006, 1.791, 3.143], [1.551, 0.893, 3.743], [1.551, 0.896, 0.635], [0.003, 1.792, 6.236], [0.034, 1.812, 8.132], [1.551, 0.895, 8.751], [1.551, 0.892, 5.644], [-1.551, 4.479, 1.239], [-1.551, 4.481, 3.133], [-0.004, 3.581, 3.732], [-0.002, 3.58, 0.645], [-1.551, 4.478, 6.247], [-1.551, 4.477, 8.154], [-0.007, 3.579, 8.763], [-0.037, 3.564, 5.622], [3.094, 1.793, 1.251], [3.096, 1.791, 3.143], [4.653, 0.898, 3.729], [4.653, 0.898, 0.707], [3.099, 1.792, 6.236], [3.068, 1.812, 8.132], [4.653, 0.904, 8.773], [4.653, 0.935, 5.626], [1.551, 4.47, 1.249], [1.551, 4.474, 3.148], [3.106, 3.581, 3.732], [3.104, 3.58, 0.645], [1.551, 4.475, 6.242], [1.551, 4.44, 8.191], [3.109, 3.579, 8.763], [3.139, 3.564, 5.622]]}}, "second_layer": {"material": "Al0.3125Ga0.6875N", "cell": "one special quasirandom structure of 32 atoms", "unstrained_a_by_Vegards_law_A": 3.157, "mean_strain_in_plane_percent": -1.74, "strain_along_growth_axis_percent": 1.0, "mean_tensile_stress_in_plane_GPa": -8.4, "mean_bond_lengths_A": {"Al–N": 1.879, "Ga–N": 1.928}, "band_gap_eV": {"HSE06": 3.967, "HSE06 with spin–orbit coupling": 3.965}, "HSE06_valleys_above_conduction_edge_eV": {"Γ": [0.0], "U": [1.58, 1.57, 1.57], "K": [2.06], "M": [2.69, 2.66, 2.67]}, "r2SCAN_splitting_of_top_two_valence_bands_by_strain_and_the_cells_low_symmetry_eV": 0.011, "structure_before_relaxing": {"cell_A": [[6.204, 0.0, 0.0], [-3.102, 5.373, 0.0], [0.0, 0.0, 10.338]], "symbols": ["Al", "N", "Ga", "N", "Al", "N", "Ga", "N", "Al", "N", "Ga", "N", "Ga", "N", "Ga", "N", "Ga", "N", "Al", "N", "Ga", "N", "Ga", "N", "Al", "N", "Ga", "N", "Ga", "N", "Ga", "N"], "positions_A": [[-0.0, 1.791, 1.292], [-0.0, 1.791, 3.231], [1.551, 0.895, 3.877], [1.551, 0.895, 0.646], [-0.0, 1.791, 6.462], [-0.0, 1.791, 8.4], [1.551, 0.895, 9.046], [1.551, 0.895, 5.815], [-1.551, 4.477, 1.292], [-1.551, 4.477, 3.231], [-0.0, 3.582, 3.877], [-0.0, 3.582, 0.646], [-1.551, 4.477, 6.462], [-1.551, 4.477, 8.4], [-0.0, 3.582, 9.046], [-0.0, 3.582, 5.815], [3.102, 1.791, 1.292], [3.102, 1.791, 3.231], [4.653, 0.895, 3.877], [4.653, 0.895, 0.646], [3.102, 1.791, 6.462], [3.102, 1.791, 8.4], [4.653, 0.895, 9.046], [4.653, 0.895, 5.815], [1.551, 4.477, 1.292], [1.551, 4.477, 3.231], [3.102, 3.582, 3.877], [3.102, 3.582, 0.646], [1.551, 4.477, 6.462], [1.551, 4.477, 8.4], [3.102, 3.582, 9.046], [3.102, 3.582, 5.815]]}, "structure_after_relaxing": {"cell_A": [[6.204, 0.0, 0.0], [-3.102, 5.373, 0.0], [0.0, 0.0, 10.333]], "symbols": ["Al", "N", "Ga", "N", "Al", "N", "Ga", "N", "Al", "N", "Ga", "N", "Ga", "N", "Ga", "N", "Ga", "N", "Al", "N", "Ga", "N", "Ga", "N", "Al", "N", "Ga", "N", "Ga", "N", "Ga", "N"], "positions_A": [[-0.003, 1.79, 1.302], [-0.035, 1.771, 3.186], [1.541, 0.894, 3.872], [1.514, 0.88, 0.677], [-0.006, 1.789, 6.444], [-0.003, 1.794, 8.334], [1.541, 0.901, 9.057], [1.517, 0.913, 5.819], [-1.549, 4.478, 1.289], [-1.549, 4.48, 3.169], [0.0, 3.579, 3.861], [0.002, 3.578, 0.702], [-1.547, 4.477, 6.465], [-1.548, 4.475, 8.405], [0.002, 3.572, 9.072], [0.001, 3.543, 5.808], [3.104, 1.786, 1.308], [3.135, 1.769, 3.251], [4.662, 0.893, 3.864], [4.69, 0.877, 0.672], [3.11, 1.786, 6.451], [3.104, 1.79, 8.4], [4.663, 0.898, 9.06], [4.691, 0.913, 5.759], [1.548, 4.481, 1.301], [1.548, 4.519, 3.191], [3.101, 3.59, 3.861], [3.099, 3.619, 0.689], [1.549, 4.484, 6.453], [1.548, 4.478, 8.395], [3.1, 3.584, 9.073], [3.103, 3.585, 5.797]]}}, "superlattice_before_relaxing": {"cell_A": [[6.204, 0.0, 0.0], [-3.102, 5.373, 0.0], [0.0, 0.0, 30.525]], "symbols": ["Al", "N", "Al", "N", "Al", "N", "Al", "N", "Al", "N", "Al", "N", "Al", "N", "Al", "N", "Al", "N", "Al", "N", "Al", "N", "Ga", "N", "Al", "N", "Al", "N", "Ga", "N", "Al", "N", "Al", "N", "Al", "N", "Al", "N", "Al", "N", "Al", "N", "Al", "N", "Al", "N", "Al", "N", "Al", "N", "Ga", "N", "Al", "N", "Ga", "N", "Al", "N", "Ga", "N", "Ga", "N", "Ga", "N", "Ga", "N", "Al", "N", "Ga", "N", "Ga", "N", "Al", "N", "Ga", "N", "Ga", "N", "Ga", "N", "Al", "N", "Ga", "N", "Al", "N", "Ga", "N", "Ga", "N", "Al", "N", "Al", "N", "Ga", "N"], "positions_A": [[0.008, 1.793, 1.251], [0.006, 1.791, 3.143], [1.551, 0.893, 3.743], [1.551, 0.896, 0.635], [0.003, 1.792, 6.236], [0.034, 1.812, 8.132], [1.551, 0.895, 8.751], [1.551, 0.892, 5.644], [-1.551, 4.479, 1.239], [-1.551, 4.481, 3.133], [-0.004, 3.581, 3.732], [-0.002, 3.58, 0.645], [-1.551, 4.478, 6.247], [-1.551, 4.477, 8.154], [-0.007, 3.579, 8.763], [-0.037, 3.564, 5.622], [3.094, 1.793, 1.251], [3.096, 1.791, 3.143], [4.653, 0.898, 3.729], [4.653, 0.898, 0.707], [3.099, 1.792, 6.236], [3.068, 1.812, 8.132], [4.653, 0.904, 8.773], [4.653, 0.935, 5.626], [1.551, 4.47, 1.249], [1.551, 4.474, 3.148], [3.106, 3.581, 3.732], [3.104, 3.58, 0.645], [1.551, 4.475, 6.242], [1.551, 4.44, 8.191], [3.109, 3.579, 8.763], [3.139, 3.564, 5.622], [0.008, 1.793, 11.269], [0.006, 1.791, 13.161], [1.551, 0.893, 13.761], [1.551, 0.896, 10.652], [-1.551, 4.479, 11.256], [-1.551, 4.481, 13.151], [-0.004, 3.581, 13.75], [-0.002, 3.58, 10.662], [3.094, 1.793, 11.269], [3.096, 1.791, 13.161], [4.653, 0.898, 13.746], [4.653, 0.898, 10.724], [1.551, 4.47, 11.266], [1.551, 4.474, 13.165], [3.106, 3.581, 13.75], [3.104, 3.58, 10.662], [-0.003, 1.79, 16.328], [-0.035, 1.771, 18.212], [1.541, 0.894, 18.898], [1.514, 0.88, 15.703], [-0.006, 1.789, 21.47], [-0.003, 1.794, 23.36], [1.541, 0.901, 24.083], [1.517, 0.913, 20.845], [-1.549, 4.478, 16.315], [-1.549, 4.48, 18.195], [0.0, 3.579, 18.887], [0.002, 3.578, 15.728], [-1.547, 4.477, 21.491], [-1.548, 4.475, 23.431], [0.002, 3.572, 24.098], [0.001, 3.543, 20.834], [3.104, 1.786, 16.334], [3.135, 1.769, 18.277], [4.662, 0.893, 18.89], [4.69, 0.877, 15.698], [3.11, 1.786, 21.477], [3.104, 1.79, 23.426], [4.663, 0.898, 24.086], [4.691, 0.913, 20.785], [1.548, 4.481, 16.327], [1.548, 4.519, 18.217], [3.101, 3.59, 18.887], [3.099, 3.619, 15.715], [1.549, 4.484, 21.479], [1.548, 4.478, 23.421], [3.1, 3.584, 24.099], [3.103, 3.585, 20.823], [-0.003, 1.79, 26.661], [-0.035, 1.771, 28.545], [1.541, 0.894, 29.231], [1.514, 0.88, 26.036], [-1.549, 4.478, 26.648], [-1.549, 4.48, 28.528], [0.0, 3.579, 29.219], [0.002, 3.578, 26.06], [3.104, 1.786, 26.667], [3.135, 1.769, 28.61], [4.662, 0.893, 29.222], [4.69, 0.877, 26.031], [1.548, 4.481, 26.659], [1.548, 4.519, 28.55], [3.101, 3.59, 29.219], [3.099, 3.619, 26.048]]}, "superlattice_after_relaxing": {"cell_A": [[6.204, 0.0, 0.0], [-3.102, 5.373, 0.0], [0.0, 0.0, 30.525]], "symbols": ["Al", "N", "Al", "N", "Al", "N", "Al", "N", "Al", "N", "Al", "N", "Al", "N", "Al", "N", "Al", "N", "Al", "N", "Al", "N", "Ga", "N", "Al", "N", "Al", "N", "Ga", "N", "Al", "N", "Al", "N", "Al", "N", "Al", "N", "Al", "N", "Al", "N", "Al", "N", "Al", "N", "Al", "N", "Al", "N", "Ga", "N", "Al", "N", "Ga", "N", "Al", "N", "Ga", "N", "Ga", "N", "Ga", "N", "Ga", "N", "Al", "N", "Ga", "N", "Ga", "N", "Al", "N", "Ga", "N", "Ga", "N", "Ga", "N", "Al", "N", "Ga", "N", "Al", "N", "Ga", "N", "Ga", "N", "Al", "N", "Al", "N", "Ga", "N"], "positions_A": [[-0.005, 1.787, 1.244], [-0.001, 1.789, 3.137], [1.551, 0.895, 3.744], [1.548, 0.894, 0.665], [0.004, 1.792, 6.249], [0.035, 1.812, 8.142], [1.551, 0.895, 8.772], [1.551, 0.894, 5.643], [-1.551, 4.478, 1.254], [-1.551, 4.48, 3.14], [-0.004, 3.58, 3.738], [-0.0, 3.583, 0.663], [-1.551, 4.478, 6.255], [-1.552, 4.478, 8.161], [-0.008, 3.579, 8.781], [-0.036, 3.563, 5.625], [3.108, 1.787, 1.237], [3.103, 1.788, 3.133], [4.652, 0.899, 3.745], [4.656, 0.893, 0.61], [3.098, 1.793, 6.249], [3.067, 1.813, 8.142], [4.653, 0.905, 8.789], [4.653, 0.935, 5.636], [1.551, 4.484, 1.248], [1.55, 4.481, 3.145], [3.105, 3.58, 3.735], [3.102, 3.586, 0.668], [1.551, 4.474, 6.258], [1.551, 4.439, 8.204], [3.109, 3.579, 8.783], [3.138, 3.563, 5.623], [0.007, 1.795, 11.293], [0.004, 1.795, 13.182], [1.548, 0.894, 13.786], [1.551, 0.896, 10.672], [-1.55, 4.477, 11.284], [-1.549, 4.476, 13.179], [0.001, 3.582, 13.792], [-0.003, 3.58, 10.675], [3.095, 1.794, 11.297], [3.098, 1.792, 13.19], [4.656, 0.893, 13.773], [4.653, 0.898, 10.739], [1.55, 4.469, 11.286], [1.549, 4.471, 13.178], [3.101, 3.585, 13.785], [3.105, 3.579, 10.679], [-0.003, 1.789, 16.293], [-0.035, 1.77, 18.189], [1.541, 0.894, 18.874], [1.518, 0.877, 15.673], [-0.006, 1.789, 21.453], [-0.003, 1.793, 23.354], [1.54, 0.901, 24.077], [1.516, 0.913, 20.832], [-1.549, 4.477, 16.29], [-1.549, 4.479, 18.178], [0.001, 3.578, 18.86], [0.002, 3.581, 15.692], [-1.547, 4.476, 21.476], [-1.548, 4.476, 23.428], [0.002, 3.571, 24.088], [0.0, 3.542, 20.821], [3.106, 1.787, 16.307], [3.135, 1.769, 18.258], [4.663, 0.893, 18.864], [4.688, 0.874, 15.66], [3.111, 1.785, 21.459], [3.104, 1.789, 23.421], [4.662, 0.898, 24.079], [4.692, 0.913, 20.77], [1.55, 4.481, 16.297], [1.549, 4.518, 18.197], [3.101, 3.59, 18.863], [3.101, 3.62, 15.675], [1.548, 4.484, 21.461], [1.548, 4.478, 23.415], [3.099, 3.583, 24.088], [3.103, 3.584, 20.81], [-0.003, 1.791, 26.662], [-0.036, 1.772, 28.56], [1.543, 0.892, 29.234], [1.513, 0.88, 26.042], [-1.55, 4.477, 26.645], [-1.551, 4.478, 28.533], [-0.0, 3.583, 29.225], [0.002, 3.577, 26.064], [3.104, 1.789, 26.665], [3.136, 1.771, 28.618], [4.659, 0.891, 29.227], [4.69, 0.877, 26.036], [1.549, 4.48, 26.656], [1.549, 4.519, 28.556], [3.1, 3.59, 29.233], [3.099, 3.62, 26.048]]}, "run_times": ["r²SCAN+rVV10 relaxation of a strained layer in VASP, 2 runs (32 atoms): 736 to 805 s each on 16 vCPUs (AMD EPYC).", "r²SCAN and HSE06 levels of a strained layer in VASP, 2 runs (32 atoms): 827 to 1,701 s each on 16 vCPUs (Intel Xeon).", "r²SCAN levels of a strained layer, without and with spin–orbit coupling, in VASP, 2 runs (32 atoms): 411 to 857 s each on 16 vCPUs (Intel Xeon).", "r²SCAN relaxation of the superlattice in VASP, 2 runs (96 atoms): 771 to 856 s each on 60 vCPUs (AMD EPYC, Intel Xeon)."]}